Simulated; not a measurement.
{"formula": "K2Sc2PaSe6", "space_group": "C2/m", "property": "magnetic ground state among collinear orders", "method": {"name": "r²SCAN+rVV10", "program": "dft", "known_error": "On compounds of Ce, Yb and the actinides in our tests, it told rightly whether a magnet has a net moment or is an antiferromagnet in 29 of 41, and gave moments to 30 of 43 that have no magnetic order. Its competing phases and elements may have used any of our builds. Put on one zero, their energies agreed within 0.13 meV per atom in nine of ten, but about one magnetic run in fifty ended in another state."}, "notes": ["The moments are spins alone, and a site's is that within a sphere whose radius is about 0.4 of its atom's shortest bond.", "The values with spin–orbit coupling rest on a further run, with no atom moved and the spins started along c. All the others leave it out.", "Few compounds of Pa have been made, so a missing competing phase is likelier than usual.", "A partly filled 5f shell has several states in r²SCAN, and a calculation can end in one that is up to 0.1 eV per atom above the lowest, with another gap and another ranking of the magnetic orders.", "The moments on protactinium are the spins alone, without the orbital moment, which opposes the spin and is usually as large or larger. The real moments on protactinium, and their order, may be quite different, or they may vanish.", "r²SCAN puts the filled 5f levels of protactinium too high and the empty ones too low, so the real gap may be much wider than r²SCAN's.", "With spin–orbit coupling a gap in r²SCAN+rVV10 is usually too narrow, so it needn't be nearer the real one than the gap without."], "caution": "Some of these results are doubtful; see the notes after them.", "values": {"magnetic_order": "ferromagnetic", "kind_of_order_is_decided_in_this_method": false, "net_moment_μB_per_formula_unit": 1.0, "magnetisation_T": 0.036, "site_moments_μB": {"Pa": 0.95}, "with_spin_orbit": {"sizes_of_spin_moments_μB": {"Pa": 0.85}, "net_spin_moment_μB_per_formula_unit": 0.93}, "without_it_on_the_same_k_points": {"sizes_of_spin_moments_μB": {"Pa": 0.95}, "net_spin_moment_μB_per_formula_unit": 1.0}, "list_of_orders": [{"order": "parallel spins", "energy_meV_per_magnetic_atom": 0}, {"order": "spins opposed in none of the Pa–Pa pairs at 6.92 Å, none at 6.95 Å and all at 8.02 Å", "energy_meV_per_magnetic_atom": 0.0}, {"order": "spins opposed in all of the Pa–Pa pairs at 6.92 Å, half at 6.95 Å and none at 8.02 Å", "energy_meV_per_magnetic_atom": 3.2}, {"order": "spins opposed in all of the Pa–Pa pairs at 6.92 Å, half at 6.95 Å and half at 8.02 Å", "energy_meV_per_magnetic_atom": 3.2}]}, "structure": {"cell": {"a": 6.918, "b": 12.065, "c": 8.018, "beta": 106.49}, "sites": [["K", "4g", 0, 0.164, 0], ["Sc", "4h", 0, 0.3331, 0.5], ["Pa", "2c", 0, 0, 0.5], ["Se", "4i", 0.2825, 0, 0.3007], ["Se", "8j", 0.2378, 0.1728, 0.6986]], "relaxed_in": "r²SCAN+rVV10", "starting_structure": "a calculated one from the Alexandria database"}, "ground_state": {"method": "r²SCAN+rVV10", "program": "dft", "energy_above_hull_meV_per_atom": 7}, "notes_on_the_results": {"notes": ["By their coarse meshes of k-points, the list's energies can be several meV off.", "The magnetic order is undecided, since the lowest states are too close to rank with confidence. One of them has opposed spins and no net moment, and the values are for another.", "This is the lowest state found from eight collinear starts. The list's distances and energies, per Pa, are from rougher runs with fewer k-points, on the structure relaxed from parallel spins. With the full k-points, and relaxed only where that promised a gain, the best other state lies within 0.1 meV per Pa of it. In the rougher runs, an opposed order at +3.2 meV per Pa has a gap in r²SCAN+rVV10 that is 0.05 eV wider than parallel spins'. The list leaves out further states, from +3.2 up."]}}